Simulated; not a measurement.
{"material": "amorphous Sb₁₅Te₇₅Se₁₀", "family": "selector and phase-change alloys", "design": {"base": "Te", "second": "Sb", "second_percent": 15, "third": "Se", "third_percent": 10, "fourth": null, "fourth_percent": 0}, "nominal_atomic_percent": {"Sb": 15.0, "Se": 10.0, "Te": 75.0}, "method": "One cell of this glass. A learned potential (a NEP) made a melt of about 100 atoms at 1400 K. The DFT code then cooled it on r²SCAN+rVV10's own forces, from 1200 to 300 K at 14 K/ps under 0.3 GPa, at Γ, with large-core PAW datasets, a cutoff of 300 eV, a smearing of 0.15 eV, steps of 10 fs and a loose convergence of the electrons. It then relaxed the atoms and the volume at 0 K, with its usual datasets. One cell's values scatter about the glass's. The load was chosen to bring six trial glasses near their measured densities when a learned potential cooled them. So fast a quench leaves more disorder than a real glass has, and the composition may really crystallise or unmix. The DFT code calculated the cells in r²SCAN+rVV10 at Γ, without spin. A cell counts as relaxed if no force is over 0.15 eV/Å. A learned potential proposes how the ions follow a strain or a field, and directions in which it slides are pinned. That can leave one cell's modulus a fifth too high. The moduli are Voigt's averages, an upper bound. Neighbours are counted within 0.4 Å of the sum of their covalent radii but not across four-membered rings, and their means are over the atoms. The mean bond length averages each kind of bond's median. The formation energy is from the elements' crystals, in the same build and at the same cutoff but on their own k-meshes, with no correction. The electrons' responses are plain r²SCAN's. ε∞ and the Born charges are by perturbation theory, on a shifted 2×2×2 mesh. The spectrum is the DFT code's, of independent electrons on a 2×2×2 mesh, with the empty bands raised by HSE06's shift. Tauc's line is fitted where α is 100,000 to 400,000 per cm. The index is at 1550 nm, from that spectrum alone. The index leaves out the defects' absorption, below the Tauc gap or under 0.25 eV in r²SCAN. From that cut up to the foot of the range of Tauc's fit, or to 0.2 eV above the cut if that is higher, ε₂ is capped by a curve of Tauc's form, (1 − cut/E)², which is scaled to meet the spectrum there, so that ε₂ falls to zero with no step. That shape is a choice. The cut, and the share of ε₂ that the cap keeps, are the whole glass's. A nearly gapless cell's index can be a fifth from the others'. In plain r²SCAN this cell's gap is 0.71 eV at Γ, but 0.45 eV on the spectrum's mesh, so a gap at Γ overstates its band gap.", "check_against_measurements": "None of these values has been checked against measurements.", "atoms_in_the_cell": {"Sb": 16, "Se": 10, "Te": 77}, "density_g_per_cm3": 5.54, "youngs_modulus_gpa": null, "mean_coordination": 2.311, "mean_bond_length_angstrom": 2.787, "formation_energy_ev_per_atom": 0.06, "static_dielectric_constant": 30.358, "refractive_index": 4.406, "tauc_gap_ev": 0.623, "bulk_modulus_gpa": null, "shear_modulus_gpa": null, "electronic_dielectric_constant": 16.195, "hse06_gap_between_levels_at_gamma_ev": 1.021, "failures": [], "structure_relaxed_by_dft": {"cubic_cell_side_angstrom": 15.557, "positions_angstrom": {"Sb": [[8.6, 7.936, 5.465], [7.935, 12.5, 6.817], [13.237, 11.498, 5.821], [13.251, 10.655, 2.064], [7.512, 2.038, 2.049], [15.541, 4.422, 6.133], [1.639, 7.825, 4.014], [10.313, 12.621, 14.909], [5.127, 4.15, 9.064], [5.567, 0.154, 14.766], [7.247, 6.146, 0.036], [15.288, 0.215, 8.039], [6.485, 1.004, 10.518], [3.998, 8.453, 8.971], [4.625, 12.874, 5.26], [14.191, 12.96, 12.322]], "Se": [[3.945, 0.239, 12.73], [10.916, 14.852, 13.637], [1.03, 2.164, 9.251], [13.13, 5.244, 5.651], [6.245, 13.474, 3.369], [6.226, 7.825, 1.74], [14.739, 11.949, 3.744], [6.151, 14.364, 6.784], [5.183, 1.656, 8.357], [8.119, 13.419, 0.393]], "Te": [[11.438, 6.159, 10.158], [2.02, 14.916, 0.79], [11.314, 3.494, 0.286], [1.431, 4.405, 3.651], [13.07, 11.172, 9.48], [10.98, 2.115, 11.368], [5.936, 10.509, 6.472], [10.276, 10.127, 11.55], [12.236, 10.087, 13.542], [10.309, 12.335, 3.609], [1.916, 10.103, 5.646], [1.778, 5.632, 10.69], [13.547, 8.548, 5.857], [2.955, 0.485, 4.898], [0.833, 0.36, 3.117], [3.44, 6.327, 0.468], [3.014, 8.028, 11.61], [9.471, 7.764, 14.773], [8.09, 12.485, 9.651], [6.531, 6.05, 3.768], [13.376, 14.91, 14.297], [10.411, 8.93, 7.524], [3.875, 11.264, 8.978], [11.992, 13.317, 1.567], [7.232, 4.091, 12.908], [15.006, 8.204, 10.388], [5.161, 12.159, 1.386], [3.72, 3.866, 11.467], [8.823, 15.167, 9.74], [8.922, 7.632, 11.603], [9.377, 5.575, 6.756], [7.188, 4.013, 6.023], [14.083, 5.762, 9.401], [12.624, 14.495, 4.953], [2.638, 8.935, 1.556], [12.338, 4.609, 3.283], [12.246, 1.571, 3.658], [11.612, 4.598, 12.429], [2.548, 12.103, 2.231], [14.769, 4.999, 1.287], [0.64, 14.655, 11.217], [1.98, 14.4, 6.903], [2.588, 12.341, 13.171], [1.502, 8.126, 7.558], [15.125, 12.095, 7.86], [10.312, 8.028, 3.228], [11.869, 6.658, 0.097], [14.77, 1.744, 5.693], [8.081, 8.857, 9.079], [1.611, 11.429, 10.726], [0.349, 8.579, 15.095], [8.948, 10.253, 2.327], [7.977, 1.666, 4.792], [5.889, 7.619, 11.922], [7.766, 4.229, 10.199], [4.065, 10.285, 14.235], [11.94, 13.38, 10.709], [14.063, 2.67, 15.48], [5.123, 14.148, 11.091], [4.728, 2.918, 2.46], [4.458, 6.785, 5.571], [3.436, 4.178, 5.629], [15.346, 1.798, 11.454], [7.036, 13.358, 13.455], [10.785, 2.109, 7.191], [12.698, 2.198, 9.2], [15.064, 11.197, 15.554], [7.952, 1.583, 13.822], [10.696, 14.943, 6.938], [1.731, 1.921, 15.0], [14.38, 8.024, 3.285], [6.516, 10.491, 12.951], [10.55, 1.013, 1.501], [4.338, 2.898, 15.285], [13.755, 7.777, 12.984], [1.212, 5.448, 14.68], [8.791, 4.618, 1.927]]}}, "notes_on_the_results": {"why_null": "Values of youngs_modulus_gpa, bulk_modulus_gpa and shear_modulus_gpa that aren't known to be sound are left out."}, "run_times": ["melt and quench on a learned NEP in LAMMPS, and an anneal on PET-MAD-S 1.6, of which only 4 hot melts are used here, 6 runs (97 to 103 atoms): 708 to 1,004 s each on 4 vCPUs (AMD EPYC, Intel Xeon).", "r²SCAN+rVV10 dynamics in the DFT code, for one of a quench's four stages, 16 runs (97 to 103 atoms): 184 to 256 s each on one H100.", "r²SCAN+rVV10 relaxation, 4 runs (97 to 103 atoms): 404 to 695 s each on 8 vCPUs (Intel Xeon).", "r²SCAN optical spectrum and HSE06 levels in the DFT code, 4 runs (97 to 103 atoms): 188 to 325 s each on 16 vCPUs (AMD EPYC, Intel Xeon).", "r²SCAN+rVV10 elastic constants in the DFT code, with the ions' moves proposed by the learned potential PET-MAD-S 1.6, 4 runs (97 to 103 atoms): 213 to 489 s each on 16 vCPUs (AMD EPYC, Intel Xeon).", "r²SCAN response to a field in the DFT code, 3 runs (97 to 103 atoms): 27 to 41 s each on one H100.", "r²SCAN+rVV10 force constants in the DFT code, along moves proposed by the learned potential PET-MAD-S 1.6, 3 runs (97 to 103 atoms): 132 to 153 s each on 16 vCPUs (AMD EPYC)."]}